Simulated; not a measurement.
{"formula": "NiAgZn6", "space_group": "P4/mmm", "property": "relaxed structure and formation energy", "method": {"name": "r²SCAN", "program": "dft", "known_error": "On alloys and other crystals with few anions or none in our tests, it missed measured formation enthalpies by 0.05 eV per atom and volumes by 1.5% on average. Its competing phases and elements may have used any of our builds. Put on one zero, their energies agreed within 0.13 meV per atom in nine of ten, but about one magnetic run in fifty ended in another state."}, "notes": ["A learned potential took the relaxation's first steps, and DFT finished it. No distortion of lower symmetry was looked for, except any that an order of spins or orbitals brings, so the crystal may be unstable against one.", "The hull is built from a list of measured and predicted phases of these elements, in the same method. Most of those were relaxed by a learned potential and then loosely by DFT, which in a few left the potential's cell as it was.", "In our tests the cohesive energies of 22 transition metals missed by 0.4 eV per atom on average, and a compound carries its elements' errors in proportion.", "The states at the Fermi level are averaged over about 0.1 eV.", "A label such as Zn1 counts that element's sites, in the structure's order.", "The formation energy is relative to ferromagnetic fcc Ni, fcc Ag and hcp Zn.", "Our list of phases has no other structure of this formula, so none was compared."], "values": {"formation_energy_eV_per_atom": -0.083, "energy_above_hull_meV_per_atom": 61, "cohesive_energy_eV_per_atom": 2.13, "band_gap_eV": 0.0, "states_at_fermi_level_per_eV_per_atom": 0.24, "unenhanced_sommerfeld_coefficient_mJ_per_K2_per_mol_of_atoms": 0.57, "density_g_per_cm3": 8.49, "volume_Å3_per_atom": 13.66, "magnetic_order": "none", "dimensions_of_bonding": 3, "is_polar": false, "nearest_neighbours_Å": {"Ni–Zn": 2.59, "Zn–Zn": 2.59, "Ag–Zn": 2.68}, "neighbours": {"Ni": "12 Zn (8 at 2.59 and 4 at 2.68 Å) [cuboctahedron]", "Ag": "12 Zn (4 at 2.68 and 8 at 2.78 Å) [cuboctahedron]", "Zn1": "8 Zn at 2.59 Å and 4 Ni at 2.68 Å [cuboctahedron]", "Zn2": "4 Ag at 2.68 Å and 8 Zn at 2.78 Å [cuboctahedron]", "Zn3": "2 Ni at 2.59 Å, 8 Zn (2 at 2.59, 4 at 2.68 and 2 at 2.78 Å) and 2 Ag at 2.78 Å [cuboctahedron]"}, "shortest_distances_of_other_pairs_Å": {"Ni–Ni": 3.79, "Ag–Ag": 3.79, "Ni–Ag": 3.81}, "lowest_mixture_of_other_formulas": [{"formula": "Ni2Zn11", "space_group": "I-43m", "share_of_atoms": 0.812, "formation_energy_eV_per_atom": -0.168, "structure_is_from": "the Materials Project"}, {"formula": "Ag2Zn", "space_group": "P-62m", "share_of_atoms": 0.188, "formation_energy_eV_per_atom": -0.038, "structure_is_from": "Alexandria"}], "energy_above_that_mixture_meV_per_atom": 61}, "structure": {"cell": {"a": 3.786, "c": 7.625}, "sites": [["Ni", "1a", 0, 0, 0], ["Ag", "1b", 0, 0, 0.5], ["Zn", "1c", 0.5, 0.5, 0], ["Zn", "1d", 0.5, 0.5, 0.5], ["Zn", "4i", 0, 0.5, 0.2325]], "relaxed_in": "r²SCAN", "before_relaxation": {"source": "a calculated one from the Alexandria database", "space_group": "P4/mmm", "cell": {"a": 3.831, "c": 7.848}, "sites": [["Ni", "1a", 0, 0, 0], ["Ag", "1b", 0, 0, 0.5], ["Zn", "1c", 0.5, 0.5, 0], ["Zn", "1d", 0.5, 0.5, 0.5], ["Zn", "4i", 0, 0.5, 0.2327]]}}, "notes_on_the_results": {"notes": ["No lower state came from starting with parallel or opposed spins."]}, "run_times": {"relaxation_and_ground_state": ["The learned potential PET-OMat, first guess at the structure, which DFT may not use (8 atoms): 8 s on 4 vCPUs (AMD EPYC).", "r²SCAN single point, 12 runs: from 8 s (8 atoms, 294 k-points, light settings) to 28 s (16 atoms, 196 k-points, spin-polarised, light settings) on 4 vCPUs, summing to 2.7 min.", "r²SCAN single point (16 atoms, 192 k-points, spin-polarised, light settings): 11 s on 16 vCPUs (AMD EPYC).", "r²SCAN relaxation (8 atoms, 384 k-points, 10 steps): 23 s on 4 vCPUs (AMD EPYC).", "r²SCAN relaxation (8 atoms, 810 k-points, 7 steps): 10 s on 16 vCPUs (AMD EPYC).", "r²SCAN single point with band energies (8 atoms, 432 k-points, bands at 175 k-points): 24 s on 4 vCPUs (AMD EPYC).", "Together these used 20 vCPU-minutes."]}}